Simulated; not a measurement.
{"series": "Loss of guan from M(guan)3 as a radical, in the gas", "what_changes": "the central atom, M", "about": "These values are gathered from the members' own records, and the series may have further members that aren't given here. A pair of members is compared in the methods that have both. The methods disagree on it if two put it in opposite orders, each by more than any stated margin, and it's otherwise too close to tell if one is within that margin. Signs are counted likewise. A percentage is null where the mean size is within the margin. Agreement between methods doesn't show that they're right.", "quantities": [{"quantity": "the reaction's enthalpy at 298 K, in kJ/mol", "methods_and_checks": [{"for": ["Sc(guan)3", "Y(guan)3", "La(guan)3", "Cr(guan)3", "Fe(guan)3", "Ru(guan)3", "Co(guan)3", "Ir(guan)3"], "about": "Single points, in Gaussian bases, on PBE0-D3(BJ) structures, with shared vibrational and spin–orbit terms. CCSD(T) is in a triple-zeta basis, with MP2's correction to quadruple zeta. A member may never have been made. The check that follows covers only the members that are marked as within it. On 30 measured transition metals' bond enthalpies (nearly all to F, Cl or methyl, and none of them to Zr or Hf), ωB97M-V is off by a mean of 18 kJ/mol (4.8%), and passes the marks that were set beforehand."}, {"for": ["Al(guan)3", "Ga(guan)3", "In(guan)3"], "about": "Single points, in Gaussian bases, on PBE0-D3(BJ) structures, with shared vibrational and spin–orbit terms. CCSD(T) is in a triple-zeta basis, with MP2's correction to quadruple zeta. A member may never have been made. The check that follows covers only the members that are marked as within it. On 36 measured main-group bond enthalpies (nearly all to H, halogens or alkyls, and none of them to Ga or In), ωB97M-V is off by a mean of 10 kJ/mol (3.1%), and passes the marks that were set beforehand."}], "members": [{"member": "Sc(guan)3", "note": "Without the double hybrid the functionals' values of the reaction energy still span 49 kJ/mol, and no CCSD(T) decides between them.", "ωB97M-V": 482.4, "PBE0-D3(BJ)": 454.9, "r²SCAN-D4": 433.7, "ωB97M(2)": 482.1}, {"member": "Y(guan)3", "note": "Without the double hybrid the functionals' values of the reaction energy still span 56 kJ/mol, and no CCSD(T) decides between them.", "ωB97M-V": 519.1, "PBE0-D3(BJ)": 482.2, "r²SCAN-D4": 462.8, "ωB97M(2)": 501.4}, {"member": "La(guan)3", "note": "Without the double hybrid the functionals' values of the reaction energy still span 52 kJ/mol, and no CCSD(T) decides between them.", "ωB97M-V": 493.5, "PBE0-D3(BJ)": 462.0, "r²SCAN-D4": 441.3, "ωB97M(2)": 477.5}, {"member": "Cr(guan)3", "ωB97M-V": 264.0, "PBE0-D3(BJ)": 227.0, "r²SCAN-D4": 258.1, "ωB97M(2)": 272.5}, {"member": "Fe(guan)3", "note": "The methods disagree on the spin of Fe(guan)3: the doublet is lower in ωB97M(2). Every value is for the sextet.", "ωB97M-V": 170.6, "PBE0-D3(BJ)": 158.9, "r²SCAN-D4": 178.2, "ωB97M(2)": 168.3}, {"member": "Ru(guan)3", "ωB97M-V": 269.0, "PBE0-D3(BJ)": 243.8, "r²SCAN-D4": 248.2, "ωB97M(2)": 285.2}, {"member": "Co(guan)3", "note": "Without the double hybrid the functionals' values of the reaction energy still span 53 kJ/mol, and no CCSD(T) decides between them. The methods disagree on the spin of Co(guan)2: the doublet is lower in ωB97M(2). Every value is for the quartet. Its own record has more doubts.", "ωB97M-V": 141.0, "PBE0-D3(BJ)": 103.2, "r²SCAN-D4": 156.4, "ωB97M(2)": 215.3}, {"member": "Ir(guan)3", "ωB97M-V": 298.0, "PBE0-D3(BJ)": 273.7, "r²SCAN-D4": 257.6, "ωB97M(2)": 304.6}, {"member": "Al(guan)3", "ωB97M-V": 467.3, "PBE0-D3(BJ)": 412.8, "r²SCAN-D4": 396.9, "ωB97M(2)": 442.0}, {"member": "Ga(guan)3", "ωB97M-V": 344.7, "PBE0-D3(BJ)": 313.1, "r²SCAN-D4": 297.3, "ωB97M(2)": 336.4}, {"member": "In(guan)3", "ωB97M-V": 345.7, "PBE0-D3(BJ)": 319.4, "r²SCAN-D4": 299.5, "ωB97M(2)": 339.8}], "agreement": {"margin": 4.0, "all methods": {"on_each_member's_sign": {"agree": 11, "disagree": 0}, "on_each_pair's_order": {"agree": 50, "disagree": 3, "too_close_to_tell": 2}}, "PBE0-D3(BJ) against ωB97M-V": {"on_each_member's_sign": {"agree": 11, "disagree": 0}, "on_each_pair's_order": {"agree": 54, "disagree": 0, "too_close_to_tell": 1}, "mean_difference": -31.3, "mean_absolute_difference_as_percent_of_the_mean_size": 9.1, "mean_absolute_difference_in_changes_between_members_as_percent_of_their_mean_size": 7.7}, "r²SCAN-D4 against ωB97M-V": {"on_each_member's_sign": {"agree": 11, "disagree": 0}, "on_each_pair's_order": {"agree": 52, "disagree": 1, "too_close_to_tell": 2}, "mean_difference": -33.2, "mean_absolute_difference_as_percent_of_the_mean_size": 10.8, "mean_absolute_difference_in_changes_between_members_as_percent_of_their_mean_size": 20.7}, "ωB97M(2) against ωB97M-V": {"on_each_member's_sign": {"agree": 11, "disagree": 0}, "on_each_pair's_order": {"agree": 52, "disagree": 2, "too_close_to_tell": 1}, "mean_difference": 2.71, "mean_absolute_difference_as_percent_of_the_mean_size": 4.8, "mean_absolute_difference_in_changes_between_members_as_percent_of_their_mean_size": 17.3}}}]}